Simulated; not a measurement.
{"formula": "Y3ScO6", "space_group": "Cmc2_1", "property": "point defect", "of": {"defect": "Y on Sc's site"}, "method": {"name": "r²SCAN supercell at one k-point, searched from several starting structures in PBEsol, corrected for its size, and set against HSE06's band edges", "program": "VASP 6.6.1, with our DFT code for the band edges and the permittivity, and pydefect 0.10.1 for the correction"}, "notes": ["Charges from +2 to −2 were calculated, in a supercell of 80 atoms whose images lie 10.5 Å apart. There, at one mean-value k-point, away from Γ, VASP relaxed 16 defect structures with PBEsol, and then, with r²SCAN, the best at each charge that the defect held. A relaxation stops, often at its first step in the second functional, once it is predicted to gain under 4 meV more in the first or 8 meV in the second, and that gain is counted. One that runs out of steps may have up to 50 meV left. The size correction (after Kumagai and Oba) uses a static permittivity of 14.4 to 17.9 by axis.", "An electron that might trap itself beside it wasn't sought. Only the nearest neighbours are listed, so longer bonds may be left out. HSE06 often makes so wide a gap too narrow, by a few tenths of an eV or, in the widest, by over 2 eV, so levels may lie further from one edge or both than is given, and one just inside the true gap may be missed. The edges' error also passes into the formation energies of charged states, and of those with a shallow or localised carrier.", "The remaining notes are on the crystal's structure and ground state.", "The gap in r²SCAN is typically 20 to 30% too narrow, by our tests."], "caution": "Some of these results are doubtful; see the notes after them.", "structure": {"cell": {"a": 8.909, "b": 10.938, "c": 5.533}, "sites": [["Y", "4a", 0, 0.1028, 0], ["Y", "8b", 0.1998, 0.3874, 0.053], ["Sc", "4a", 0, 0.3388, 0.57], ["O", "4a", 0, 0.2775, 0.2254], ["O", "4a", 0, 0.4825, 0.8346], ["O", "8b", 0.1557, 0.2477, 0.7494], ["O", "8b", 0.1608, 0.0147, 0.2743]], "relaxed_in": "r²SCAN", "starting_structure": "a calculated one from the Alexandria database"}, "values": {"host_band_gap_eV": 5.39, "stable_charges": [0], "transition_levels": [], "formation_energy_with_fermi_level_at_valence_band_top_eV": {"0": 0.38}, "formation_energy_with_fermi_level_in_mid_gap_eV": 0.38, "growth_for_these_energies": {"favours_the_defect": "most", "chemical_potentials_from_elements_at_0_K_eV": {"Y": -0.04, "Sc": 0.0}, "in_equilibrium_with": ["the phases into which the crystal would decompose, in its place", "solid Sc₂O₃ from the Materials Project", "solid Y₂O₃ from the Materials Project"]}}, "ground_state": {"method": "r²SCAN", "program": "our DFT code", "energy_above_hull_meV_per_atom": 66, "magnetic_order": "none"}, "notes_on_the_results": {"notes": ["Aligned by the mean electrostatic potential, HSE06's valence-band top lies 0.73 eV below r²SCAN's, and its conduction-band bottom 0.36 eV above r²SCAN's, whose gap is 4.30 eV with the supercell's settings. Unless it is said below, a deep level stays put while those edges move, so its depth changes by that edge's shift.", "At a charge of 0, it has 5 O at 2.13 to 2.37 Å, where Sc had 5 O at 1.98 to 2.35 Å. At a charge of +1 the defect has the localised hole. It is shared by two O, which close from 2.67 to 2.35 Å and hold 45% and 33% of its orbital.", "At a charge of +2 it or the atoms near it can rearrange, but the best such structure that was found misses being stable by 0.41 eV where it comes nearest: it has 6 O at 2.16 to 2.30 Å, where Sc had 5 O at 1.98 to 2.35 Å, and lies 0.7 Å off the site, and 2 O atoms have moved 0.8 Å off their sites, and two O have formed a bond of 1.53 Å.", "These energies put the crystal 61 meV per atom above its competing phases of other formulas, so it is taken as level with them, which narrows the chemical potentials' range or fixes them.", "The following capture's numbers are only for information, and aren't settled, since the energy of one of its two charges isn't. At a charge of +1 the defect can capture an electron from the conduction-band bottom, which frees 4.82 eV. The atoms then move, by 2.3 amu^½ Å in mass-weighted distance, and give 1.24 eV to phonons, so the emission peaks at 3.59 eV. Of that relaxation, 0.33 eV is the correction for the cell's size, mostly for the ions' polarisation beyond it. The motion and its forces are only those within the cell. By the forces that set off that motion, the phonons' mean energy is 58 meV, and so the Huang–Rhys factor is 21. That makes the band 0.63 eV wide at half its height in the cold, and 0.70 eV at 300 K. The two states' parabolas cross 2.6 eV up, which is the classical barrier to capture without light. Any error in HSE06's gap passes into these energies.", "A hole traps itself beside it by 0.57 eV, and in the perfect crystal by 0.55 eV, so the defect hardly binds it, and the energy and levels at a charge of +1 aren't counted.", "These numbers aren't settled, and are only for information. With the Fermi level at the valence-band top, the formation energy came out at 0.23 eV at a charge of +2 and −0.19 eV at +1. A localised carrier's energy is from an orbital of the distorted cell without it, and moves with its band edge from r²SCAN to HSE06. Counted from the valence-band top, the runs put the level (+1/0) at 0.57 eV.", "O₂ is taken as no richer than at 1000 K and 1 bar, and all else is at 0 K. No growth is in equilibrium with so unstable a crystal. Its own atoms' chemical potentials are on average 0.06 eV higher than those that are used, and one element's may be many times that, which would shift the formation energies, but not the levels.", "The remaining notes are on the crystal's structure and ground state.", "The crystal lies 66 meV per atom above another structure of this formula, one built by analogy with a form of Ho₃ScO₆, in space group R-3."], "on_the_method": {"known_error": "This sort of defect wasn't checked systematically, but donors' levels deeper than 0.1 eV were 0.4 eV from measured ones on average, and anion vacancies' 0.6 eV; formation energies were 0.5 eV off for Schottky and Frenkel pairs, nearly all in halides, and a like calculation of neutral oxygen vacancies was 0.8 eV off."}}, "run_times": {"this_property": ["Our DFT code, r²SCAN single point (20 atoms, 36 k-points): 12 s on 4 vCPUs (AMD EPYC).", "Our DFT code, HSE06 single point with band energies (20 atoms, 36 k-points, bands at 3 k-points): 87 s on 16 vCPUs (AMD EPYC).", "Our DFT code, r²SCAN single point with band energies (20 atoms, 64 k-points, bands at 4 k-points): 14 s on 4 vCPUs (AMD EPYC).", "Our DFT code, r²SCAN DFPT Γ-point phonons, permittivity and Born charges with their ground state (20 atoms, 36 k-points, further k-points of its own for the field's response): 52 s on 16 vCPUs (AMD EPYC).", "pydefect, finite-size charge corrections, 22 runs: 2 to 5 s each on 4 vCPUs, summing to 58 s.", "Its runs, timed or not, include those on the perfect crystal, and any on an element, but not those behind its hull of competing phases."]}}